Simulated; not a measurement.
{"reaction": "[SiF(OH)₃] + HF ⇌ [SiF₂(OH)₂(H₂O)]", "what": "Exchange of hydroxide, oxide or water for HF, to give Si(IV) with 2 × fluoride, at a net charge of 0", "ligand": {"name": "fluoride", "as_a_neutral_molecule": "HF", "SMILES_without_its_movable_protons,_and_with_its_donors_numbered": "[F-:1]"}, "about": "An equilibrium in water at 25 °C and infinite dilution, of the sort that decides what wet etches, cleans and polishes dissolve and keep in solution. A complex here has one central atom, and is given in its lowest form found, with whatever number of bound waters that has. Ions and ligands are crossed to fill series, so many of these species would really precipitate, polymerise or react further, or form too slowly to be seen, and none of that is considered.", "series": ["Exchange of hydroxide, oxide or water for HF, to give M(IV) with 2 × fluoride, at a net charge of 0", "Exchange of hydroxide, oxide or water for L, with a charge of 0, to give Si(IV) with 2 × L, at a net charge of 0", "Exchange of hydroxide, oxide or water for HF, to give Si(IV) with n × fluoride, at a net charge of 0", "Exchange of hydroxide, oxide or water for HF, to give Si(IV) with 2 × fluoride, at a net charge of q"], "method": {"solvent": "There are two models of the water, both inside a continuum. The fuller one gives each solute 12 explicit outer waters, beyond any that are bound to its centre. The other has no outer waters. The continuum has no hydrogen bonds, and hydrates small or highly charged ions too weakly, so without outer waters a reaction that neutralises charge is often too favourable by many powers of ten.", "structures": "The learned potential OrbMol-v2, with a cheap continuum and corrections from DFT, searched the number of bound waters, the donors, the protons' places, the shape and the conformation. The lowest forms were then relaxed in B3LYP-D4 by PySCF, in C-PCM water with SMD's radii, with def2-SVP on H to F, def2-TZVP on heavier atoms (less the main groups' f functions), and diffuse functions on N, chalcogens and halogens. They were ranked by their free energy in ωB97M-V, the main method, less 8 kJ/mol for each bound water, which is our estimate of its gain from outer waters. The lowest was given outer waters, as were any close second and any likely form with one or two more bound waters, which may last only among outer ones. The lowest of those was then taken, by that method and the potential's vibrations, or by DFT's own where those were in doubt. It's used in every method. The model with no outer waters uses the form from which that cluster was begun, which needn't be its own lowest. Except under its clusters, a species is described below as it is with no outer waters.", "outer_waters": "The learned potential searched about 250 arrangements of the outer waters on that form, and B3LYP-D4 relaxed the whole of the likeliest cluster in which the solute keeps its protons and ligands. Its vibrations are from one-sided differences of DFT's forces, less the potential's estimate of their anharmonic error. A solute X has the chemical potential of X(H₂O)₁₂, less that of (H₂O)₁₂ at a twelfth of the liquid's concentration. One minimum so stands for the liquid's many arrangements. Bound waters may come off as it relaxes, which leaves more than 12 outer ones, and those further ones are subtracted at water's own chemical potential. The solute's conformation isn't searched again among the waters, so it may keep an inner hydrogen bond that they would really open. A free ligand, or an ion with only water's ligands, usually has the mean of two or three independent searches. Any CCSD(T) value with outer waters is ωB97M-V's, plus what CCSD(T) changes in the reaction without them, in which each proton is for this counted as H₃O⁺ less H₂O. There is none if a species has another form among the waters.", "free_energies": "All methods share the terms for nuclear motion: a rigid rotor with B3LYP-D4's unscaled harmonic vibrations, from differences of its forces, with Grimme's free-rotor entropy for modes under about 100 cm⁻¹. Small imaginary wavenumbers, which waters' nearly free turns often give, count as real. The terms include the spin's multiplicity and the symmetry number, which for a complex and its clusters is that of its donors on the nearest ideal polyhedron, halved if it's chiral and its ligand isn't. A linear complex has the whole molecule's, if that is larger. Other forms, conformers and orbital degeneracy aren't counted. Solutes are at 1 mol/L, and water is the pure liquid.", "energies": "Final energies are single points by PySCF, in the def2-TZVPD basis with density fitting, in SMD's continuum of water at 25 °C, with SMD18's radii for Br and I and at least 2 Å for each metal. Elements past Kr have def2's scalar-relativistic core potentials, and there is no other relativity, no spin–orbit coupling and no counterpoise correction. The second continuum is C-PCM, with 1.2 times the van der Waals radii (1.32 Å for H, and at least 2.4 Å for metals) and no surface tensions. The values in a vacuum are on the same structures. There most ions with two or more negative charges don't bind their last electrons, which only the basis holds in. CCSD(T) is a composite estimate of its basis limit in a vacuum, with ωB97M-V's solvation energy added: Hartree–Fock in quadruple zeta, MP2's correlation extrapolated from triple and quadruple zeta (both by PySCF), and Psi4's DLPNO-CCSD(T) less its local MP2 in triple zeta, with its normal cut-offs, but for a tight one on pairs and looser ones on triples. The bases are jun-cc-pV(n+d)Z for H, B to F and Al to Cl, cc-pwCVnZ for the d block, and aug-cc-pwCVnZ less its highest diffuse shell for the heavier p block, with core potentials from Cu on. The d block's outer cores and the heavier p block's d shells are correlated, and other cores are frozen. On 14 small reactions of ours, the local approximation was 0.014 eV (0.6% of their mean size) from canonical CCSD(T) on average, and at most 0.04 eV (3%), and bound every complex a little too weakly.", "water": "With outer waters, a water molecule's chemical potential is the step from (H₂O)₁₂ to (H₂O)₁₃, by the means of about 16 searches of each. Without them, it's that of one molecule in the continuum, at 55.34 mol/L.", "properties": "Charges, spins and Wiberg's bond orders are of ωB97M-V's orbitals in SMD, in intrinsic atomic orbitals that are built on the free atoms' Hartree–Fock orbitals. The frontier levels are that calculation's too, where the lowest empty one is often a diffuse state, and the dipole is about the centre of mass.", "tests": "Of 464 species that were searched again with twice the starts, 13 came out over 14 kJ/mol lower with outer waters, which is 2.5 powers of ten in a constant, and 13 as much higher. The largest fall was 25 kJ/mol. Of 925 searches of outer waters on ions that had several, 1 ended over 25 kJ/mol above their middle one, or the lower of two. Such a stray is left out, but wouldn't be noticed in a complex with a ligand, which nearly always has only one. In 189 reactions with no outer waters, ωB97M-V/def2-QZVPPD was 2.9 kJ/mol from the main method on average (4.2% of their free energies' mean size). In 189 reactions with no outer waters, ωB97M-V by Psi4 was 0.9 kJ/mol from the main method on average (1.3% of their free energies' mean size).", "runs": "The runs below include those on rival forms, whose warnings needn't apply to the forms that are used."}, "results": [{"model": "with 12 outer waters", "equation": "[SiF(OH)₃] + HF ⇌ [SiF₂(OH)₂(H₂O)]", "known_error": "We found too few measured constants of this sort to check it. As a rough guide, this is the check of our binding constants. Against 553 binding constants that were measured, or follow from measured constants, ωB97M-V's values with 12 outer waters were 2.5 powers of ten off on average (50% of their mean size), with a mean error of +1.8.", "scatter": "Independent searches of one solute's outer waters scatter by about 6 kJ/mol, which here is a standard deviation of about 1.5 in the value.", "log₁₀ K of exchange": {"ωB97M-V": 0.4, "PBE0-D3(BJ)": -1.8, "r²SCAN-D4": -0.9}, "agreement": "The 3 methods differ in sign, and span 2.2. They share the structures and the model of the water, whose errors aren't in that spread."}, {"model": "with no outer waters", "equation": "[SiF(OH)₃] + HF ⇌ [SiF₂(OH)₂] + H₂O", "known_error": "We found too few measured constants of this sort to check it. As a rough guide, this is the check of our binding constants. Against 553 binding constants that were measured, or follow from measured constants, ωB97M-V's values with no outer waters were 9.3 powers of ten off on average (185% of their mean size), with a mean error of +9.3.", "log₁₀ K of exchange": {"ωB97M-V": 4.7, "PBE0-D3(BJ)": 4.6, "r²SCAN-D4": 5.2, "LC-ωPBE-D3(BJ)": 4.5, "CCSD(T)": 5.0}, "agreement": "The 5 methods agree in sign, and span 0.7, or 15% of ωB97M-V's value. They share the structures and the model of the water, whose errors aren't in that spread.", "in_another_continuum": {"ωB97M-V in C-PCM": 4.2}}], "free_energy's_parts_kJ_per_mol": {"ωB97M-V energy in a vacuum": -37.8, "ωB97M-V SMD solvation": 1.0, "B3LYP-D4 nuclear motion, with spin and symmetry": 9.7, "total with no outer waters": -27.1, "ωB97M-V change to the model with outer waters": 25.1, "total with 12 outer waters": -2.0}, "species": [{"species": "[SiF(OH)₃]", "spin": "singlet", "coordination_number": 4, "shape": "tetrahedral", "bonds_to_the_centre": [{"donor": "F", "B3LYP-D4_lengths_Å": [1.612], "ωB97M-V_bond_orders": [0.62]}, {"donor": "OH", "B3LYP-D4_lengths_Å": [1.62, 1.62, 1.62], "ωB97M-V_bond_orders": [0.77, 0.77, 0.77]}], "ωB97M-V_charges_e": {"Si": 2.03, "F": -0.59, "OH, on average": -0.48}, "most_positive_proton": {"on": "O", "ωB97M-V_charge_e": 0.435, "B3LYP-D4_bond_length_Å": 0.97}, "ωB97M-V_levels_eV": {"highest filled": -12.32, "lowest empty": 0.574}, "ωB97M-V_dipole_D": 0.83, "ωB97M-V_SMD_solvation_energy_kJ_per_mol": -50.3, "CCSD_T1_diagnostic": 0.011, "B3LYP-D4_zero_point_energy_kJ_per_mol": 117.2, "symmetry_number": 3, "searched": {"relaxations by the learned potential": 264, "constitutions ranked by DFT": 4, "forms that DFT began to relax": 6}, "forms_compared_with_outer_waters": {"about": "Each is from its own search, and as DFT left it. Their free energies are by ωB97M-V and the learned potential's vibrations, and are unsure by about 10 kJ/mol. ", "forms": [{"form": "[SiF(OH)₃]", "spin": "singlet", "shape": "tetrahedral", "donors": {"F": 1, "OH": 3}, "free_energy_kJ_per_mol": 0}, {"form": "[SiF(OH)₃(H₂O)]", "spin": "singlet", "shape": "trigonal bipyramidal", "donors": {"F": 1, "OH": 3, "H₂O": 1}, "free_energy_kJ_per_mol": 19}]}, "its_clusters_with_outer_waters": [{"hydrogen_bonds_given_to_the_outer_waters": 3, "hydrogen_bonds_taken_from_them": 3, "ωB97M-V_charge_on_them_e": 0.18, "B3LYP-D4_bonds_to_the_centre_Å": {"F": [1.612], "OH": [1.62, 1.623, 1.623]}, "ωB97M-V_chemical_potential_less_that_with_no_outer_waters_kJ_per_mol": 5.0}]}, {"species": "HF", "spin": "singlet", "most_positive_proton": {"on": "F", "ωB97M-V_charge_e": 0.511, "B3LYP-D4_bond_length_Å": 0.936}, "ωB97M-V_most_negative_donor's_charge_e": -0.51, "ωB97M-V_levels_eV": {"highest filled": -14.327, "lowest empty": 2.126}, "ωB97M-V_dipole_D": 2.17, "ωB97M-V_SMD_solvation_energy_kJ_per_mol": -17.9, "CCSD_T1_diagnostic": 0.01, "B3LYP-D4_zero_point_energy_kJ_per_mol": 23.4, "symmetry_number": 1, "searched": {"relaxations by the learned potential": 88, "constitutions ranked by DFT": 1, "forms that DFT began to relax": 1}, "its_clusters_with_outer_waters": [{"hydrogen_bonds_given_to_the_outer_waters": 1, "hydrogen_bonds_taken_from_them": 2, "ωB97M-V_charge_on_them_e": 0.17, "ωB97M-V_chemical_potential_less_that_with_no_outer_waters_kJ_per_mol": -12.1}, {"hydrogen_bonds_given_to_the_outer_waters": 1, "hydrogen_bonds_taken_from_them": 1, "ωB97M-V_charge_on_them_e": 0.16, "ωB97M-V_chemical_potential_less_that_with_no_outer_waters_kJ_per_mol": -9.1}, {"hydrogen_bonds_given_to_the_outer_waters": 1, "hydrogen_bonds_taken_from_them": 2, "ωB97M-V_charge_on_them_e": 0.17, "ωB97M-V_chemical_potential_less_that_with_no_outer_waters_kJ_per_mol": -8.6}]}, {"species": "[SiF₂(OH)₂]", "spin": "singlet", "coordination_number": 4, "shape": "tetrahedral", "bonds_to_the_centre": [{"donor": "F", "B3LYP-D4_lengths_Å": [1.599, 1.599], "ωB97M-V_bond_orders": [0.64, 0.64]}, {"donor": "OH", "B3LYP-D4_lengths_Å": [1.606, 1.606], "ωB97M-V_bond_orders": [0.8, 0.8]}], "ωB97M-V_charges_e": {"Si": 2.09, "F, on average": -0.58, "OH, on average": -0.47}, "most_positive_proton": {"on": "O", "ωB97M-V_charge_e": 0.442, "B3LYP-D4_bond_length_Å": 0.97}, "ωB97M-V_levels_eV": {"highest filled": -12.434, "lowest empty": 0.574}, "ωB97M-V_dipole_D": 0.38, "ωB97M-V_SMD_solvation_energy_kJ_per_mol": -36.4, "CCSD_T1_diagnostic": 0.011, "B3LYP-D4_zero_point_energy_kJ_per_mol": 88.6, "symmetry_number": 2, "searched": {"relaxations by the learned potential": 264, "constitutions ranked by DFT": 8, "forms that DFT began to relax": 6}, "other_forms": [{"form": "[SiF₂(OH)₂(H₂O)]", "spin": "singlet", "shape": "trigonal bipyramidal", "donors": {"F": 2, "OH": 2, "H₂O": 1}, "free_energy_above_it_with_no_outer_waters_kJ_per_mol": {"ωB97M-V": 25.0, "PBE0-D3(BJ)": 28.4, "r²SCAN-D4": 24.2, "LC-ωPBE-D3(BJ)": 27.7}}], "B3LYP-D4_harmonic_wavenumbers_cm⁻¹": "127 270 279 288 349 362 373 744 754 804 876 960 1022 3799 3803", "B3LYP-D4_atoms_Å": "Si 0.000 0.000 0.000; F 0.539 -0.192 1.493; F -0.907 1.313 0.098; O 1.204 0.183 -1.047; O -0.847 -1.271 -0.497; H 1.869 0.882 -0.948; H -1.626 -1.588 -0.013", "forms_compared_with_outer_waters": {"about": "Each is from its own search, and as DFT left it. Their free energies are by ωB97M-V and the learned potential's vibrations, and are unsure by about 10 kJ/mol. ", "forms": [{"form": "[SiF₂(OH)₂(H₂O)]", "spin": "singlet", "shape": "trigonal bipyramidal", "donors": {"F": 2, "OH": 2, "H₂O": 1}, "free_energy_kJ_per_mol": 0}, {"form": "[SiF₂(OH)₂]", "spin": "singlet", "shape": "tetrahedral", "donors": {"F": 2, "OH": 2}, "free_energy_kJ_per_mol": 7}]}, "its_clusters_with_outer_waters": [{"its_form_in_this_cluster": {"form": "[SiF₂(OH)₂(H₂O)]", "spin": "singlet", "shape": "trigonal bipyramidal", "donors": {"F": 2, "OH": 2, "H₂O": 1}}, "hydrogen_bonds_given_to_the_outer_waters": 4, "hydrogen_bonds_taken_from_them": 4, "ωB97M-V_charge_on_them_e": 0.19, "B3LYP-D4_bonds_to_the_centre_Å": {"F": [1.633, 1.709], "OH": [1.647, 1.658], "H₂O": [1.851]}, "ωB97M-V_chemical_potential_less_that_with_no_outer_waters_kJ_per_mol": 11.1}], "the_first_cluster's_B3LYP-D4_atoms_Å": "Si 0.000 0.000 0.000; F 0.612 -1.402 0.762; F 0.449 0.890 1.294; O 1.015 -0.137 -1.304; O -1.540 -0.580 -0.069; H 1.654 -0.903 -1.328; H -1.737 -1.487 0.284; O -0.585 1.598 -0.730; H -1.250 2.129 -0.169; H -0.975 1.551 -1.664; O 2.697 -2.211 -1.552; H 2.130 -2.953 -1.233; H 2.836 -2.382 -2.496; O 0.913 -3.915 -0.302; H 0.630 -3.097 0.154; H 0.153 -4.173 -0.846; O -2.383 2.881 0.644; H -3.052 2.160 0.635; H -2.753 3.544 0.011; O -4.143 1.982 -2.429; H -3.253 1.769 -2.809; H -4.782 1.839 -3.142; O -2.467 -2.916 0.872; H -2.376 -3.657 0.254; H -3.414 -2.634 0.804; O 2.145 2.027 -2.605; H 2.899 1.665 -3.094; H 1.743 1.252 -2.144; O -1.581 1.504 -3.146; H -1.011 2.173 -3.607; H -1.258 0.625 -3.463; O -0.321 -0.859 -3.696; H 0.188 -0.693 -2.873; H -0.823 -1.669 -3.520; O -3.594 4.437 -1.292; H -3.856 3.629 -1.794; H -2.983 4.910 -1.877; O -3.968 0.623 0.015; H -4.156 1.015 -0.868; H -3.073 0.211 -0.081; O 0.256 3.199 -4.197; H 0.983 2.826 -3.636; H 0.160 4.120 -3.908; O -4.999 -1.834 0.721; H -4.749 -0.926 0.416; H -5.549 -2.198 0.011"}], "run_times": ["a search by a learned potential (OrbMol-v2, with a cheap continuum), with single points by B3LYP-D4 in C-PCM water in PySCF, 4 runs (2 to 14 atoms): 18 to 68 s each on 8 vCPUs (AMD EPYC).", "relaxation of the likeliest forms by B3LYP-D4 in C-PCM water, in PySCF, 6 runs (2 to 11 atoms): 16 to 80 s each on 4 vCPUs (AMD EPYC, Intel Xeon).", "a search by a learned potential (OrbMol-v2, with a cheap continuum), with single points and forces by B3LYP-D4 in C-PCM water in PySCF, 2 runs (13 to 14 atoms): 69 to 104 s each on 8 vCPUs (AMD EPYC).", "vibrations by B3LYP-D4 in C-PCM water, in PySCF, 5 runs (2 to 10 atoms): 5 to 144 s each on 4 vCPUs (AMD EPYC).", "def2-TZVPD single points in PySCF, in four functionals in SMD water, and in ωB97M-V also in C-PCM and a vacuum, 11 runs (2 to 10 atoms): 9 to 102 s each on 4 vCPUs (AMD EPYC, Intel Xeon).", "a search for forms with more bound waters by a learned potential (OrbMol-v2, with a cheap continuum), with single points by B3LYP-D4 in C-PCM water in PySCF, 2 runs (13 to 14 atoms): 30 to 32 s each on 8 vCPUs (AMD EPYC).", "a search of outer waters by a learned potential (OrbMol-v2, with a cheap continuum), 7 runs (38 to 47 atoms): 374 to 1,074 s each on 32 vCPUs (AMD EPYC, Intel Xeon).", "relaxation with outer waters by B3LYP-D4 in C-PCM water, in PySCF, 7 runs (38 to 47 atoms): 313 to 1,801 s each on 16 vCPUs (AMD EPYC, Intel Xeon).", "def2-TZVPD single points in PySCF, in three functionals in SMD water, 4 runs (43 to 47 atoms): 588 to 689 s each on 16 vCPUs (AMD EPYC, Intel Xeon).", "vibrations with outer waters by B3LYP-D4 in C-PCM water, in PySCF, 5 runs (38 to 46 atoms): 856 to 1,840 s each on 32 vCPUs (AMD EPYC, Intel Xeon).", "def2-TZVPD single points in PySCF, in three functionals in SMD water, 3 runs (38 atoms): 551 to 857 s each on 8 vCPUs (AMD EPYC, Intel Xeon)."]}